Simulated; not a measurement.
{"formula": "GaN", "space_group": "P6_3mc", "property": "relaxed structure and ground state", "method": {"name": "MS2", "program": "VASP 6.6.1", "in_general": "The crystal is relaxed with density functional theory in VASP, a plane-wave PAW code, using MS2, a meta-GGA functional, with spin. DFT starts from a learned potential's guess (PET-MAD or PET-OMat) where that lies near the starting structure, and from the starting structure too where the guess goes far. A few collinear magnetic orders are tried wherever a moment survives, and the relaxation keeps the starting symmetry unless such an order lowers it. All this is at 0 K, for perfectly ordered crystals, without zero-point energy, spin–orbit coupling, a Hubbard U or long-range dispersion forces. VASP gives the energies, forces and stresses, and our own optimiser moves the atoms and the cell, with the stress corrected for the finite cutoff. In our tests, runs on one structure settled in states up to 0.17 eV per atom apart, and volumes were up to 8% too small."}, "values": {"volume_Å3_per_atom": 11.45, "density_g_per_cm3": 6.07, "formation_energy_eV_per_atom": -0.486, "band_gap_eV": 1.86, "least_direct_gap_eV": 1.86, "magnetic_order": "none"}, "structure": {"cell": {"a": 3.191, "c": 5.195}, "sites": [["Ga", "2b", "1/3", "2/3", 0], ["N", "2b", "1/3", "2/3", 0.3767]], "relaxed_in": "MS2", "starting_structure": "a calculated one from the Materials Project", "before_relaxation": {"space_group": "P6_3mc", "cell": {"a": 3.189, "c": 5.192}, "sites": [["Ga", "2b", "1/3", "2/3", 0], ["N", "2b", "1/3", "2/3", 0.3768]]}}, "notes_on_the_results": {"notes": ["Relaxed GaN: space group P6_3mc, 4 atoms in the primitive cell, 11.45 Å³ per atom, 6.07 g/cm³", "Neighbours: Ga has 4 N (3 at 1.95 and 1 at 1.96 Å) [GaN₄ tetrahedron]. N has 4 Ga (3 at 1.95 and 1 at 1.96 Å). The shortest Ga–Ga distance is 3.18 Å.", "Formation energy: −0.486 eV per atom, from α-Ga (space group Cmce) and N₂ molecules.", "Magnetism: no moments survive from a start with parallel spins.", "Band gap (MS2): 1.86 eV, direct, at Γ."]}, "run_times": {"this_calculation": ["VASP, MS2 single point, 2 runs (4 atoms): 42 s (144 k-points, spin-polarised, light settings) and 71 s (600 k-points) on 4 vCPUs (Intel Xeon).", "The learned potential PET-OMat, finite-difference Hessian to precondition DFT's relaxation (4 atoms): 7 s on 4 vCPUs (Intel Xeon).", "VASP, MS2 relaxation (4 atoms, 144 k-points, 3 steps): 2.0 min on 4 vCPUs (AMD EPYC).", "VASP, MS2 single point with band energies (4 atoms, 245 k-points, bands at 128 k-points): 2.1 min on 4 vCPUs (AMD EPYC).", "Together these used 25 vCPU-minutes."]}}